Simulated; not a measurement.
{"property": "core-level binding energies and their shifts (XPS)", "surface": "amorphous Ta₂O₅ with 4.7 OH per nm²", "species": "SiCl4 (silicon tetrachloride), after a reaction on the surface. It is split into Cl3Si (bonded to the surface's O) and Cl (with no bond to the surface). Within the adsorbate 1 Si–Cl bond opened. Within the slab 1 O–H bond opened and 1 O–H bond formed.", "structure_from": "r²SCAN+rVV10 in our DFT code relaxed it, after a search with a learned potential. That search was for the whole adsorbate and met this product on the way, so other products may lie lower, and the barrier to it wasn't calculated. In that functional it lies at -1.79 eV from the clean slab and the free adsorbate.", "series": ["Core levels of the products of the adsorption of the chlorosilanes on amorphous Ta₂O₅ with 4.7 OH per nm², changing the number of Cl", "Core levels of the products of the adsorption of the compounds MCl4 on amorphous Ta₂O₅ with 4.7 OH per nm², changing the central atom M", "Core levels of the products of the adsorption of SiCl4 on hydroxylated amorphous oxides, changing the oxide"], "slab": "The slab was cut from a glass that the learned potential PET-MAD-S 1.6 quenched from the melt, and that r²SCAN+rVV10 relaxed to zero stress. Its lower part is held, and carries three split water molecules. That potential placed the water, and annealed the slab, and r²SCAN+rVV10 then chose among several forms. Here its cell has 66 O, 24 Ta, 12 H, Si and 4 Cl in all, on 1.27 nm², which makes 0.79 of the added species per nm². This is one patch of 1.3 nm² of one glass, whose sites differ from each other and from other patches'. The clean face is metastable, as a rearranged form of a slab of 102 atoms lies about 1.0 eV lower in r²SCAN+rVV10.", "definition": "A binding energy is the energy that takes one electron out of that atom's core shell, with the other electrons relaxed and the nuclei held, as in the main line of an X-ray photoelectron spectrum (XPS). It counts from the clean face's vacuum level, with the substrate's own lines held where they are on the clean face, as spectra are aligned in practice. A measured spectrum counts from the sample's Fermi level, and so lies several eV lower, so it's the distances between the lines here, the substrate's included, that compare with one. A shift is this line less the other, so that a positive one is a higher binding energy. Its initial-state part is the change in the depth of the shell's Kohn–Sham level without a hole, and its final-state part is the rest, which is negative where the hole is better screened. Satellites, multiplets and vibrations are left out.", "method": "Plane-wave PAW DFT in VASP 6.6.1, in r²SCAN, HSE06 and PBEsol, all on that one structure, with a cutoff of 450 eV, real-space projectors, Gaussian smearing of 0.05 eV, the Γ point, and the Coulomb kernel cut off across the vacuum. The PAW files are O, Ta_pv, H, Si_GW and Cl_GW. Each energy is the difference of two self-consistent total energies, with and without the hole (ΔSCF). The hole is spherical and has no spin, and the rest of the core is frozen. The runs have no spin. The electron leaves the slab. Our own classical correction turns the thin slab, with a hole in every cell, into a thick solid with one hole. It treats the hole as a charge in a layered dielectric (after Komsa and Pasquarello, Phys. Rev. Lett. 110, 095505, 2013), whose permittivity is the slab's own answer to a field in r²SCAN. With a hole the bands' fillings are held, with few or no empty bands, so VASP's warnings of too few bands and of their order are expected. The energy is minimised until a step gains under 3 meV, or for at most 16 steps (twice, if those still gain over 30), in PBEsol from the ground state's orbitals, and then in each other functional from the last one's. That aims at the state which grows out of the ground state, though where the hole pulls an empty level down, electrons can drift into it. Charges are Bader's, from critic2, and count the hole's own. They're only a rough guide to a shift, since a hole makes its atom's basin swell, and the border between two atoms of one element moves easily. So a species' gain of Bader electrons overstates what the hole draws from the slab, most of all where its atom is bonded to the surface. A bond here is a distance within about 0.4 Å of the sum of two covalent radii.", "scale": "The calculation gives only differences, so each functional is made to match one measured line of each element, which no shift depends on: Si 2p3/2 at 107.1 eV in SiH4 gas (our estimate from the 107.3 eV that Ozaki et al., 2016 give for Si 2p, which we take for the doublet's centre); Cl 2p3/2 at 207.39 eV in HCl gas (as given by Beach, 1985); O 1s at 539.9 eV in H2O gas (as given by Ozaki et al., 2016); Ta 4f7/2 at 21.6 eV from the Fermi level in tantalum (as given by the X-Ray Data Booklet), with HSE06 made to match r²SCAN on TaCl5 gas instead. ", "known_errors": "Our lab check was on OH, water and small molecules on oxides, half of them on TiO₂. r²SCAN missed 14 measured shifts between two lines of one element in one sample by 0.30 eV on average, or 11% of their mean size (HSE06 by 0.31 eV and PBEsol by 0.29 eV), and by 1.1 at most, and had the right sign in 14 of the 14 of 0.2 eV or more. It missed 4 distances between lines of unlike elements by 0.34 eV on average, or 0.16% (HSE06 by 0.26 eV and PBEsol by 0.53 eV), and by 0.5 at most. That met our own marks. It had no case like this one, with such a species on this sort of substrate, so these values' errors may be larger. The scale of Ta is set in a metallic crystal, and carries over to other materials less well. On such scales r²SCAN's binding energies of gases were off from measurements by -0.1 to +0.1 eV for Sn, -1.2 to -0.3 eV for Ti, -1.1 to -0.3 eV for Cr, +0.3 to +0.4 eV for Fe and +0.2 to +0.9 eV for Co (at most 0.3%), and no other element was tested. A distance between such a line and another element's has that error too, and shifts between like compounds should be surer. On the molecules by which we chose the PAW files, r²SCAN's shifts differed on average from those of all-electron PySCF, whose whole core relaxes, by 0.18 eV for Si (7%; 6 molecules; 0.11 eV in the final-state part alone), 0.09 eV for Cl (3%; 7 molecules; 0.03 eV in the final-state part alone), 0.03 eV for O (2%; 8 molecules; 0.05 eV in the final-state part alone) and 0.19 eV for Ta (6%; 3 molecules; 0.07 eV in the final-state part alone). In tests on a few insulators and semiconductors, a line moved by 0.03 eV on average and 0.16 at most with the holes twice as far apart, at the same coverage (21 holes, in PBEsol); by 0.03 eV on average and 0.10 at most with a thicker slab (9 holes, in PBEsol); by 0.01 eV on average and 0.08 at most with a finer k-mesh (15 holes, in PBEsol); by 0.03 eV on average and 0.13 at most with a cutoff of 600 eV and exact projectors (9 holes, in r²SCAN). Between our thin slabs of one compound, the distance of the substrate's own lines from each other varies by up to about 0.4 eV (0.7 in SrTiO₃). No shift of a surface species from a free molecule was checked against measurements, and such a one also has the error of the face's vacuum level. The lines are for this coverage, and include the field of the species in the other cells. In three PBEsol tests outside metals, a quarter of the coverage moved a line by 0.14 to 0.37 eV, or 14 to 27% of the species' change to the vacuum level. A line also depends on its structure: bonds 0.02 Å shorter moved one molecule's Hf 4f by 0.22 eV.", "substrate": {"about": "Its own lines are of a hole on one atom near the clean slab's middle, which is only 6 Å under its outermost atoms, moved by their initial-state shifts to the mean of that element's atoms there.", "binding_energy_eV": {"Ta 4f7/2": {"r²SCAN": 31.09, "HSE06": 31.19, "PBEsol": 30.48}, "O 1s": {"r²SCAN": 535.23, "HSE06": 535.32, "PBEsol": 535.34}}, "standard_deviation_of_those_atoms'_levels_in_r²SCAN_eV": {"Ta": 0.24, "O": 0.39}, "electronic_permittivity_in_the_slab's_middle_in_r²SCAN": 4.6, "change_of_the_vacuum_level_from_the_clean_face's_in_r²SCAN_eV": 1.34}, "lines": [{"line": "Si 2p3/2", "atom": "Si1", "which_is": "Si in Cl3Si, bonded to 3 Cl, and to O of the surface", "atoms_like_it_with_itself": 1, "bond_lengths_ang": {"Cl": [2.02, 2.03, 2.05], "surface O": [1.6]}, "height_over_the_clean_face's_outermost_heavy_atom_ang": 0.0, "binding_energy_eV": {"r²SCAN": 107.56, "HSE06": 107.64, "PBEsol": 107.34}, "shifts": [{"from": "free SiCl4's Si bonded to 4 Cl", "eV": {"r²SCAN": -2.64, "HSE06": -2.64, "PBEsol": -2.65}, "initial-state_part_in_r²SCAN_eV": -1.67, "final-state_part_in_r²SCAN_eV": -0.97}], "in_r²SCAN": {"bader_charge_without_and_with_the_hole_e": [2.99, 2.66], "species'_gain_of_bader_electrons_with_the_hole": 0.26, "correction_for_the_hole's_images_already_included_eV": 2.75}}, {"line": "Cl 2p3/2", "atom": "Cl2", "which_is": "Cl in Cl3Si, bonded to Si", "atoms_like_it_with_itself": 3, "bond_lengths_ang": {"Si": [2.03]}, "height_over_the_clean_face's_outermost_heavy_atom_ang": -0.7, "binding_energy_eV": {"r²SCAN": 204.28, "HSE06": 204.28, "PBEsol": 204.24}, "shifts": [{"from": "free SiCl4's Cl bonded to Si", "eV": {"r²SCAN": -2.44, "HSE06": -2.44, "PBEsol": -2.46}, "initial-state_part_in_r²SCAN_eV": -1.36, "final-state_part_in_r²SCAN_eV": -1.08}], "in_r²SCAN": {"bader_charge_without_and_with_the_hole_e": [-0.74, 0.03], "species'_gain_of_bader_electrons_with_the_hole": 0.1, "range_of_the_like_atoms'_initial-state_shifts_from_this_one_eV": [-0.03, 0.18], "correction_for_the_hole's_images_already_included_eV": 2.69}}, {"line": "Cl 2p3/2", "atom": "Cl3", "which_is": "Cl (which has no bond to the surface)", "atoms_like_it_with_itself": 1, "hydrogen_bonds": ["accepted from O, 2.03 Å from the H", "accepted from O, 1.87 Å from the H", "accepted from O, 2.31 Å from the H"], "height_over_the_clean_face's_outermost_heavy_atom_ang": 0.1, "binding_energy_eV": {"r²SCAN": 201.56, "HSE06": 201.5, "PBEsol": 201.69}, "shifts": [{"from": "free SiCl4's Cl bonded to Si", "eV": {"r²SCAN": -5.16, "HSE06": -5.22, "PBEsol": -5.01}, "initial-state_part_in_r²SCAN_eV": -3.69, "final-state_part_in_r²SCAN_eV": -1.47}], "in_r²SCAN": {"bader_charge_without_and_with_the_hole_e": [-0.72, 0.05], "species'_gain_of_bader_electrons_with_the_hole": 0.21, "correction_for_the_hole's_images_already_included_eV": 2.67}}, {"line": "O 1s", "atom": "O4", "which_is": "surface O bonded to Ta, and to Si of the species", "atoms_like_it_with_itself": 1, "bond_lengths_ang": {"Ta": [1.99], "species Si": [1.6]}, "hydrogen_bonds": ["accepted from O, 2.17 Å from the H"], "height_over_the_clean_face's_outermost_heavy_atom_ang": -1.2, "binding_energy_eV": {"r²SCAN": 535.67, "HSE06": 535.67, "PBEsol": 535.72}, "shifts": [{"from": "the substrate's own line", "eV": {"r²SCAN": 0.44, "HSE06": 0.35, "PBEsol": 0.38}, "initial-state_part_in_r²SCAN_eV": -0.27, "final-state_part_in_r²SCAN_eV": 0.71}], "in_r²SCAN": {"bader_charge_without_and_with_the_hole_e": [-1.45, -0.85], "correction_for_the_hole's_images_already_included_eV": 2.57}}, {"line": "O 1s", "atom": "O5", "which_is": "surface O bonded to 2 H and Ta", "atoms_like_it_with_itself": 1, "bond_lengths_ang": {"H": [0.96, 0.97], "Ta": [2.28]}, "hydrogen_bonds": ["donated to O, 2.17 Å from the H"], "height_over_the_clean_face's_outermost_heavy_atom_ang": -2.0, "binding_energy_eV": {"r²SCAN": 538.89, "HSE06": 538.94, "PBEsol": 538.74}, "shifts": [{"from": "the substrate's own line", "eV": {"r²SCAN": 3.66, "HSE06": 3.62, "PBEsol": 3.4}, "initial-state_part_in_r²SCAN_eV": 1.52, "final-state_part_in_r²SCAN_eV": 2.14}], "in_r²SCAN": {"bader_charge_without_and_with_the_hole_e": [-1.28, -0.85], "correction_for_the_hole's_images_already_included_eV": 2.47}}], "agreement_of_the_functionals": {"shifts_whose_sign_they_agree_on": 5, "shifts_whose_sign_they_disagree_on": 0, "their_mean_span": "0.12 eV, or 4% of the shifts' mean size"}, "clean_face's_top_atoms'_binding_energies_in_r²SCAN_eV": ["O bonded to H and Ta, 1.2 Å deep: 535.55", "O bonded to H and Ta, 0.3 Å deep: 537.35", "O bonded to H and 2 Ta, 1.8 Å deep: 536.95", "O bonded to 2 Ta, 3.0 Å deep: 535.31", "O bonded to 3 Ta, 2.8 Å deep: 535.59"], "structure": {"about": "In Å, with z along the outward normal. The atoms with lines are numbered, and the rest of the species and the slab's nearest atoms follow.", "cell_ang": [[11.128, 0.0, 0.0], [-0.443, 11.412, 0.0], [0.0, 0.0, 24.0]], "atoms": ["Si1 0.00 0.00 0.00", "Cl2 -1.64 0.94 -0.74", "Cl3 4.97 0.18 0.12", "O4 1.00 -0.44 -1.16", "O5 0.14 -3.26 -2.04", "Cl -0.63 -1.71 0.94", "Cl 0.91 1.21 1.33", "H -0.50 -3.71 -1.48", "H 0.50 -2.52 -1.52", "H 3.76 0.75 -1.18", "Ta 1.86 0.15 -2.86", "H 5.81 1.58 -1.08", "Ta -0.51 -2.51 -4.09", "H 4.03 2.26 0.48", "O 0.84 -1.33 -3.63", "O 0.69 1.62 -3.05", "O -2.01 -1.75 -3.04", "O -1.37 -4.45 -4.10", "O 3.20 1.26 -1.89", "O 3.40 -1.22 -2.68", "O 5.76 2.29 -1.79", "O 0.75 -3.78 -5.00", "O 3.78 3.06 -0.03", "O 6.47 0.10 -3.04"]}, "run_times": ["the ground state of a slab in VASP, in PBEsol and then r²SCAN and then HSE06, with its answer to a field (107 atoms): 1,917 s on 16 vCPUs (AMD EPYC).", "a core hole of a slab in VASP, in PBEsol and then r²SCAN and then HSE06, 5 runs (107 atoms): 858 to 1,431 s each on 16 vCPUs (AMD EPYC, Intel Xeon)."]}